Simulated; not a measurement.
{"formula": "K2Ca3Si3O10", "space_group": "P-1", "property": "Bader charges", "method": {"name": "r²SCAN, with Bader's analysis of the density", "program": "our DFT code", "known_error": "In our tests on over 100 crystals, our DFT code's and VASP's mean charges of an element differed by 0.01 e in the median, and by about 0.3 e at most, in perchlorates, where our DFT code's match a calculation with all the electrons."}, "notes": ["Sites are numbered by element in the order of the structure's list, and are given only where an element's atoms differ by 0.05 e or more.", "A Bader charge is not an oxidation state: in a salt it's usually smaller, and in an alloy it also counts how the atoms share the space.", "Our own script averages the atoms' charges, and gives any maximum of the density on a bond between two like atoms of a non-metal or metalloid to those atoms.", "The remaining notes are on the crystal's structure and ground state.", "The gap in r²SCAN is typically 20 to 30% too narrow, by our tests."], "structure": {"cell": {"a": 5.665, "b": 7.389, "c": 11.895, "alpha": 85.73, "beta": 80.53, "gamma": 88.41}, "sites": [["K", "2i", 0.1687, 0.4411, 0.3507], ["K", "2i", 0.2788, 0.5401, 0.8749], ["Ca", "2i", 0.1727, 0.9713, 0.3609], ["Ca", "2i", 0.2093, 0.7447, 0.1251], ["Ca", "2i", 0.2695, 0.004, 0.8427], ["Si", "2i", 0.2469, 0.2292, 0.0796], ["Si", "2i", 0.3406, 0.3129, 0.6498], ["Si", "2i", 0.362, 0.7548, 0.59], ["O", "2i", 0.0812, 0.2386, 0.7042], ["O", "2i", 0.1069, 0.2165, 0.9697], ["O", "2i", 0.1199, 0.8316, 0.5499], ["O", "2i", 0.1295, 0.07, 0.1751], ["O", "2i", 0.2124, 0.4333, 0.125], ["O", "2i", 0.3248, 0.5369, 0.6355], ["O", "2i", 0.4198, 0.2454, 0.5208], ["O", "2i", 0.4641, 0.7503, 0.2693], ["O", "2i", 0.4665, 0.8113, 0.9604], ["O", "2i", 0.4646, 0.8536, 0.6863]], "relaxed_in": "r²SCAN", "starting_structure": "a calculated one from the Materials Project"}, "values": {"mean_charges_e": {"K": 0.84, "Ca": 1.62, "Si": 3.31, "O": -1.65}, "charges_of_unlike_sites_e": {"O1": -1.63, "O2": -1.63, "O3": -1.63, "O4": -1.63, "O5": -1.63, "O6": -1.71, "O7": -1.71, "O8": -1.64, "O9": -1.63, "O10": -1.63}, "mean_basin_volumes_Å3": {"K": 18.1, "Ca": 12.0, "Si": 2.8, "O": 16.4}}, "ground_state": {"method": "r²SCAN", "program": "our DFT code", "energy_above_hull_meV_per_atom": 0, "magnetic_order": "none"}, "run_times": {"this_property": ["Our DFT code, r²SCAN single point with Bader charges (36 atoms, 96 k-points): 35 s on 16 vCPUs (AMD EPYC)."]}}